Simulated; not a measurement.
{"formula": "CaZr4N6", "space_group": "Cmcm", "property": "electric field gradients and quadrupole couplings", "method": {"name": "r²SCAN", "program": "dft", "known_error": "In our tests on 74 crystals, 83 quadrupole couplings of various elements lay typically 10% from the measured ones, and within 25% four times in five, though small ones can be far off."}, "notes": ["The gradients are for atoms at rest. Vzz is the tensor's principal value of largest size. A coupling is the size of eQVzz/h, for the isotope's tabulated quadrupole moment Q (Stone, IAEA, INDC(NDS)-0833, 2021). A site's number counts its element's sites in the structure's order."], "caution": "Some of these results are doubtful; see the notes after them.", "values": {"sites": {"Ca": {"Vzz_1e21_V_per_m2": 3.6, "asymmetry": 0.02, "isotope": "43Ca", "quadrupole_coupling_size_MHz": 3.56, "highest_NQR_line_MHz": 0.762}, "Zr1": {"Vzz_1e21_V_per_m2": 4.47, "asymmetry": 0.46, "isotope": "91Zr", "quadrupole_coupling_size_MHz": 19.0, "highest_NQR_line_MHz": 5.5}, "Zr2": {"Vzz_1e21_V_per_m2": -3.85, "asymmetry": 0.94, "isotope": "91Zr", "quadrupole_coupling_size_MHz": 16.4, "highest_NQR_line_MHz": 4.38}, "N1": {"Vzz_1e21_V_per_m2": -1.07, "asymmetry": 0.75, "Vzz_axis": "at 48° to its shortest bond (to Zr)", "isotope": "14N", "quadrupole_coupling_size_MHz": 0.528, "highest_NQR_line_MHz": 0.494}, "N2": {"Vzz_1e21_V_per_m2": -1.93, "asymmetry": 0.31, "Vzz_axis": "along c", "isotope": "14N", "quadrupole_coupling_size_MHz": 0.953, "highest_NQR_line_MHz": 0.788}, "N3": {"Vzz_1e21_V_per_m2": -0.157, "asymmetry": 0.59, "Vzz_axis": "at 58° to its shortest bond (to Zr)", "isotope": "14N", "quadrupole_coupling_size_MHz": 0.077, "highest_NQR_line_MHz": 0.07}, "N4": {"Vzz_1e21_V_per_m2": -2.33, "asymmetry": 0.91, "Vzz_axis": "towards a neighbouring Zr", "isotope": "14N", "quadrupole_coupling_size_MHz": 1.15, "highest_NQR_line_MHz": 1.12}}}, "structure": {"cell": {"a": 3.218, "b": 10.722, "c": 16.601}, "sites": [["Ca", "4c", 0, 0.154, 0.25], ["Zr", "8f", 0, 0.1022, 0.6411], ["Zr", "8f", 0, 0.3679, 0.5486], ["N", "4a", 0, 0, 0], ["N", "4c", 0, 0.8141, 0.25], ["N", "8f", 0, 0.2657, 0.0795], ["N", "8f", 0, 0.4726, 0.6546]], "relaxed_in": "r²SCAN", "starting_structure": "a calculated one from the Alexandria database"}, "ground_state": {"method": "r²SCAN", "program": "dft", "energy_above_hull_meV_per_atom": 0, "magnetic_order": "none"}, "notes_on_the_results": {"notes": ["By Löwdin's projections, N1's p orbital along the axis of Vzz holds 1.46 electrons, and the two across it 1.43 each on average; N2's p orbital along the axis of Vzz holds 1.42 electrons, and the two across it 1.40 each on average; N4's p orbital along the axis of Vzz holds 1.46 electrons, and the two across it 1.39 each on average. These counts move charge from anions to cations, so they compare only between sites with like neighbours, and to about 0.03 electron. In our tests an imbalance of under 0.2 electron followed the gradient poorly.", "Where the asymmetry is near 1, Vzz's sign and axis say little.", "The remaining notes are on the crystal's structure and ground state.", "At its size, the gap in r²SCAN is typically 20 to 40% too narrow, by our tests, and can be under half the real one."]}, "run_times": {"this_property": ["r²SCAN single point with electric field gradients (22 atoms, 160 k-points): 13 s on 16 vCPUs (AMD EPYC).", "r²SCAN single point (22 atoms, 160 k-points): 14 s on 16 vCPUs (AMD EPYC).", "Together these used 7.2 vCPU-minutes."]}}